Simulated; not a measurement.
{"formula": "RaCuFeCmO5", "space_group": "P4mm", "property": "orbital make-up of the electronic states", "method": {"name": "r²SCAN+U (U = 3 eV on Cu and 2.5 eV on Fe), with Löwdin's projections of the states", "program": "our DFT code", "known_error": "In our tests on eleven compounds of Cr to Ni, VASP's U, which acts on other orbitals than our DFT code's, gave the d states 1 to 9 points more of the valence edge, in one made the lowest empty state another band's, and moved the d states' centre up by up to 0.4 eV and the anion's p down by up to 0.6 in the five where those were compared, while another choice of orbitals often changes a share by 10 to 60% of itself."}, "notes": ["Our DFT code projects the states on free atoms' orbitals, made orthogonal by Löwdin's method, and our own script averages over energy, so counts and shares are approximate.", "A shell's centre is the mean energy of the middle 80% of its filled states, over all its element's atoms, and its marks are the means around their 10% and 90% points. Its count includes its share of the bonds, so a formally empty shell has one too.", "What a shell has below the lowest energy that is counted, as in the 2s bands of N, O and F, is left out, so its count can be short.", "Energies are from the valence-band top, and states are counted down to −12 eV. A shell may have gaps between its marks, so its centre is a mean and needn't be a level. Weight in a distant band can pull a mark far out, and the centre too.", "The U lowers the filled states of the shell that it acts on and raises the empty ones, so these figures depend on its size.", "In reality the 5f states of Cm are much changed by spin–orbit coupling and by correlation, which are left out, so their figures are only a rough guide.", "The shares of the highest filled and the lowest empty state are means over any states that are degenerate with them. Those within 0.3 eV can differ, since a flatter band nearby can outweigh that state.", "The rest of the states lies in shells that aren't named, such as most elements' outer s, or in no orbital, as between the atoms. Most metals' empty p shells aren't projected on, so their neighbours' counts and shares take in part of that weight.", "The empty d shell of Ra is projected on for the shares, and not for the counts.", "The d shells of Ra and Cm are wide enough to take in part of the neighbours' states, so their weight in the filled states can be too high.", "The remaining notes are on the crystal's structure and ground state.", "Nearly all the compounds of Cm and Ra from which the hull is built are copies of like elements' compounds, so a missing competing phase is likelier than usual.", "The ground state's two gaps alone don't show whether spin–orbit coupling has inverted the bands.", "In our tests on ten oxides and oxychlorides of divalent Cu, the gap in r²SCAN with a U missed measured ones by 0.4 eV on average, and was from 1.0 too narrow to 0.4 too wide.", "With spin–orbit coupling a gap in r²SCAN+U is usually too narrow, unless the bands are inverted, so it needn't be nearer the real one than the gap without.", "r²SCAN+U can choose the wrong magnetic order, or give one to a crystal that really has none.", "Where Cu is beyond divalent, the gap and the moments can be false: r²SCAN with a U gave both to LaCuO₃, whose films are paramagnetic metals (Wang et al., arXiv:2504.07369, 2025)."], "caution": "The crystal's structure or ground state is in some doubt; see the notes after the results.", "structure": {"cell": {"a": 3.934, "c": 7.929}, "sites": [["Ra", "1a", 0, 0, 0], ["Cu", "1b", 0.5, 0.5, 0.2606], ["Fe", "1b", 0.5, 0.5, 0.7213], ["Cm", "1a", 0, 0, 0.4748], ["O", "1b", 0.5, 0.5, 0.9539], ["O", "2c", 0.5, 0, 0.2856], ["O", "2c", 0.5, 0, 0.6602]], "relaxed_in": "r²SCAN+U (U = 3 eV on Cu and 2.5 eV on Fe)", "starting_structure": "a guess, made by putting other elements into another crystal's structure, with its cell estimated from like compounds, by learned potentials and a fit to DFT's volumes"}, "values": {"filled_shells": {"Cu 3d": {"electrons_per_atom": 9.2, "centre_eV": -4.37, "lower_mark_eV": -6.0, "upper_mark_eV": -2.2}, "Fe 3d": {"electrons_per_atom": 5.8, "centre_eV": -6.05, "lower_mark_eV": -7.1, "upper_mark_eV": -2.2}, "Cm 6d": {"electrons_per_atom": 1.2, "centre_eV": -3.92, "lower_mark_eV": -6.4, "upper_mark_eV": -2.1}, "Cm 5f": {"electrons_per_atom": 7.1, "centre_eV": -1.33, "lower_mark_eV": -2.6, "upper_mark_eV": -0.6}, "O 2p": {"electrons_per_atom": 5.1, "centre_eV": -3.11, "lower_mark_eV": -5.8, "upper_mark_eV": -1.3}}, "shares_within_0.3_eV_of_the_valence_band_top_percent": {"Cm 5f": 55, "O 2p": 40, "Cu 3d": 1, "Ra 6d": 1, "Fe 3d": 1, "the rest": 2}, "shares_within_0.3_eV_of_the_conduction_band_bottom_percent": {"Cu 3d": 64, "O 2p": 19, "Cm 5f": 2, "Fe 3d": 1, "Cm 6d": 1, "the rest": 13}, "shares_of_the_highest_filled_state_percent": {"Cm 5f": 50, "O 2p": 48, "the rest": 1}, "shares_of_the_lowest_empty_state_percent": {"Cu 3d": 66, "O 2p": 15, "Cm 5f": 3, "Fe 3d": 1, "Cm 6d": 1, "the rest": 15}}, "ground_state": {"method": "r²SCAN+U", "program": "our DFT code", "energy_above_hull_meV_per_atom": 0, "magnetic_order": "antiferromagnetic"}, "notes_on_the_results": {"notes": ["The remaining notes are on the crystal's structure and ground state.", "The electrons with a U may settle in several states, and this is the lowest that a search found in this cell."]}, "run_times": {"this_property": ["Our DFT code, r²SCAN+U single point with density of states, 2 runs (18 atoms, 6×6×6 k-mesh, 11×11×11 k-mesh for the density of states, spin-polarised): 3.8 to 4.2 min each on 16 vCPUs (Intel Xeon).", "Of these, the runs added for the analysis of the shells (methods run: r²SCAN+U) used 68 vCPU-minutes.", "Of these, the runs added for the analysis of the band edges (methods run: r²SCAN+U) used 61 vCPU-minutes.", "A calculation may also rest on runs that weren't added for it."]}}